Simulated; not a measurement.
{"formula": "TlCaCdBr5", "space_group": "C2/c", "property": "Bader charges", "method": {"name": "r²SCAN+rVV10, with Bader's analysis of the density", "program": "our DFT code", "known_error": "In our tests on over 100 crystals, our DFT code's and VASP's mean charges of an element differed by 0.01 e in the median, and by about 0.3 e at most, in perchlorates, where our DFT code's match a calculation with all the electrons."}, "notes": ["Sites are numbered by element in the order of the structure's list, and are given only where an element's atoms differ by 0.05 e or more.", "A Bader charge is not an oxidation state: in a salt it's usually smaller, and in an alloy it also counts how the atoms share the space.", "Our own script averages the atoms' charges, and gives any maximum of the density on a bond between two like atoms of a non-metal or metalloid to those atoms.", "The values leave out spin–orbit coupling.", "The remaining notes are on the crystal's structure and ground state.", "Without spin–orbit coupling, the gap in r²SCAN+rVV10 of a halide of Tl or Pb is typically about 10% too narrow.", "With spin–orbit coupling a gap in r²SCAN+rVV10 is usually too narrow, so it needn't be nearer the real one than the gap without."], "values": {"mean_charges_e": {"Tl": 0.73, "Ca": 1.57, "Cd": 1.04, "Br": -0.67}, "charges_of_unlike_sites_e": {"Br1": -0.75, "Br2": -0.64, "Br3": -0.65}, "mean_basin_volumes_Å3": {"Tl": 33.9, "Ca": 13.8, "Cd": 21.2, "Br": 40.8}}, "structure": {"cell": {"a": 9.311, "b": 12.475, "c": 10.175, "beta": 111.78}, "sites": [["Tl", "4e", 0, 0.3482, 0.25], ["Ca", "4a", 0, 0, 0], ["Cd", "4e", 0, 0.678, 0.25], ["Br", "4e", 0, 0.0918, 0.25], ["Br", "8f", 0.131, 0.2078, 0.6124], ["Br", "8f", 0.184, 0.4358, 0.9618]], "relaxed_in": "r²SCAN+rVV10", "starting_structure": "a calculated one from the Alexandria database"}, "ground_state": {"method": "r²SCAN+rVV10", "program": "our DFT code", "energy_above_hull_meV_per_atom": 64, "magnetic_order": "none"}, "run_times": {"this_property": ["Our DFT code, r²SCAN+rVV10 single point with Bader charges (16 atoms, 84 k-points): 39 s on 16 vCPUs (Intel Xeon)."]}}